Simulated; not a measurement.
{"formula": "Y4Ni3Ir", "space_group": "Pmm2", "property": "optical response and colour of a metal", "method": {"name": "r²SCAN", "program": "dft", "known_error": "In our tests on 21 metals, its reflectance near 633 nm missed the measured one by 4 percentage points in the median, but by 19 to 28 in copper, TiN and AuAl₂, and in an earlier test by 38 in VN."}, "notes": ["The spectrum is that of independent particles, without local fields or spin–orbit coupling. The free electrons' damping isn't calculated, but taken as 0.1 eV. The transitions between bands are smeared by 0.1 eV, and their lifetimes, which would smooth peaks and dips, are left out.", "A reflectance is a flat surface's at normal incidence, and the colour is that of its mirror reflection in daylight. They and ε are means over polarisations. The film is free-standing and has that mean ε, and the sunlight is AM1.5G. The sphere is far smaller than the wavelength, and a value for a range is a mean over photon energy.", "The lowest plasmon is taken as the first energy at which ε₁ rises through zero with an ε₂ under 2, or under 5 if that zero is sharp. The strongest peak of energy loss can lie far higher. Over 8 eV ε₁ often grazes zero, so the plasmon can be many eV wide, and another zero could have counted. Its energy hasn't been tested against measurement."], "structure": {"cell": {"a": 3.882, "b": 4.064, "c": 10.399}, "sites": [["Y", "1a", 0, 0, 0], ["Y", "1b", 0, 0.5, 0.2845], ["Y", "1c", 0.5, 0, 0.503], ["Y", "1d", 0.5, 0.5, 0.7844], ["Ni", "1a", 0, 0, 0.7062], ["Ni", "1b", 0, 0.5, 0.5769], ["Ni", "1c", 0.5, 0, 0.2202], ["Ir", "1d", 0.5, 0.5, 0.0696]], "relaxed_in": "r²SCAN", "starting_structure": "a calculated one from the Alexandria database"}, "values": {"unscreened_plasma_energy_of_free_electrons_eV": 3.66, "least_unscreened_plasma_energy_over_polarisations_eV": 2.49, "polarisation_of_plasmon_and_onset": "along b", "lowest_plasmon_eV": 13.12, "interband_onset_eV": null, "reflectance_percent": {"450 nm": 56, "550 nm": 57, "633 nm": 60, "650 nm": 60}, "permittivity_at_633_nm": {"ε1": -4.3, "ε2": 23}, "interband_ε2": {"0.5 eV": 28, "0.75 eV": 22, "1 eV": 31, "1.25 eV": 33, "1.5 eV": 30, "2 eV": 22, "3 eV": 11, "5 eV": 5.7}, "plasmonic_quality_−ε1/ε2_at_633_nm": 0.18, "colour_CIELAB": {"L*": 81, "a*": 1, "b*": 2, "C*": 2}, "sunlight_absorbed_by_an_opaque_piece_percent": 41, "daylight_through_a_10_nm_film_percent": 22, "width_of_hyperbolic_range_eV": 0.0, "absorption_of_a_small_sphere_in_water_um2_per_um3": {"400 to 700 nm": 16, "700 to 1350 nm": 4.4}, "mean_interband_ε2_from_800_to_2500_nm": 28}, "ground_state": {"method": "r²SCAN", "program": "dft", "energy_above_hull_meV_per_atom": 17, "magnetic_order": "none"}, "notes_on_the_results": {"notes": ["The free electrons' plasma energy is 3.66 eV (4.0 along a, 4.3 along b and 2.5 along c). The plasmon is given for light polarised along b, where the crystal conducts best. That polarisation's ε₁ first rises through zero at 0.78 eV, but with an ε₂ of 31 that is too damped to count as a plasmon. The lowest zero that is sharp, or has little loss, is the plasmon at 13.12 eV.", "Up to 8 eV, the mean ε₂ of the transitions between bands has a local peak of 34 at 1.2 eV. For light polarised along b, the ε₂ of the transitions between bands is already over 1 at 0.3 eV, the lowest energy that is looked at, so no onset is given. A clear window, in which it stays under 1 just above the plasmon, is looked for only where the plasmon lies under 5 eV.", "At 633 nm, depending on the polarisation, it reflects 57% along a, 65% along b and 57% along c, a contrast of 9 points by the unrounded values.", "The absorption of a small sphere of it in water has no strong, clear peak between 0.5 and 5 eV, but rises to 86 μm² per μm³ by 5 eV. The sphere's plasmon needs ε₁ near −3.5 and a small ε₂.", "From 1.34 eV to 1.77 eV, ε₁ is negative for one polarisation and positive for another, and that is the widest of several such stretches. But to count as hyperbolic it has to be larger in size than ε₂ in both, and no such range is 0.05 eV wide. Within that stretch it comes nearest at 1.61 eV, where ε is 1.3 + 26i along a, −3.6 + 35i along b and 2.8 + 29i along c."]}, "run_times": {"this_property": ["r²SCAN single point with independent-particle optics (8 atoms, 336 k-points, 168-point k-mesh for the optics, 147 bands, k·p interpolation between the k-points): 1.8 min on 4 vCPUs (AMD EPYC)."]}}